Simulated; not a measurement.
{"formula": "Y6Se3S2", "space_group": "C2/m", "property": "band gap", "method": {"name": "HSE06, without phonons or spin–orbit coupling", "program": "dft", "known_error": "In our tests HSE06 closed several narrow gaps, of up to 0.3 eV, and an optical one of 0.75 eV. A zero can also be false where the real crystal has a lower symmetry."}, "notes": ["The calculation keeps the crystal's symmetry, so it could miss a gap that needs orbitals or charges to order, or atoms to pair."], "values": {"band_gap_eV": 0.0}, "structure": {"cell": {"a": 6.842, "b": 11.834, "c": 6.943, "beta": 109.18}, "sites": [["Y", "4i", 0.2391, 0, 0.7315], ["Y", "8j", 0.2446, 0.3312, 0.7294], ["Se", "2a", 0, 0, 0], ["Se", "4g", 0, 0.3327, 0], ["S", "4h", 0, 0.1661, 0.5]], "relaxed_in": "r²SCAN", "starting_structure": "a guess, made by putting other elements into another crystal's structure, and relaxing or resizing it with learned potentials"}, "ground_state": {"method": "r²SCAN", "program": "dft", "energy_above_hull_meV_per_atom": 7, "band_gap_eV": 0.0, "magnetic_order": "none"}, "run_times": {"this_property": ["HSE06 single point with band energies (11 atoms, 63 k-points, bands at 14 k-points): 29 s on 16 vCPUs (AMD EPYC)."]}}